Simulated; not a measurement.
{"formula": "LuAu3Al7", "space_group": "R-3c", "property": "orbital make-up of the electronic states", "method": {"name": "r²SCAN, with Löwdin's projections of the states", "program": "our DFT code", "known_error": "In our tests on 61 crystals, our DFT code and VASP agreed within 0.05 eV on a centre and 1 point on a share nine times in ten, but another choice of orbitals often changes a share by 10 to 60% of itself, and typically moves a centre by 0.1 eV, or by 0.3 for an early metal's d and 0.7 for a metal's p."}, "notes": ["Our DFT code projects the states on free atoms' orbitals, made orthogonal by Löwdin's method, and our own script averages over energy, so counts and shares are approximate.", "A shell's centre is the mean energy of the middle 80% of its filled states, over all its element's atoms, and its marks are the means around their 10% and 90% points. Its count includes its share of the bonds, so a formally empty shell has one too.", "Energies are from the Fermi level, and states are counted down to −12 eV, or −17 for Lu 5d and Al 3p. A shell may have gaps between its marks, so its centre is a mean and needn't be a level. Weight in a distant band can pull a mark far out, and the centre too.", "Densities of states are of both spins, and are converged to about 5%, except beside narrow peaks and in dips. Those at the Fermi level are averaged over about 0.1 eV, so beside a steep edge they take in its tail.", "The rest of the states lies in shells that aren't named, such as most elements' outer s, or in no orbital, as between the atoms. Most metals' empty p shells aren't projected on, so their neighbours' counts and shares take in part of that weight.", "The d shell of Lu is wide enough to take in part of the neighbours' states, so its weight in the filled states and at the Fermi level can be too high.", "r²SCAN puts Lu's filled 4f levels too high, so their centre is too shallow.", "These states are calculated without spin–orbit coupling, which would split Au 5d and Lu 4f."], "values": {"filled_shells": {"Lu 5d": {"electrons_per_atom": 2.3, "centre_eV": -2.67, "lower_mark_eV": -7.3, "upper_mark_eV": -0.5}, "Lu 4f": {"electrons_per_atom": 14.0, "centre_eV": -5.42, "lower_mark_eV": -5.5, "upper_mark_eV": -5.3}, "Au 5d": {"electrons_per_atom": 9.5, "centre_eV": -6.23, "lower_mark_eV": -7.2, "upper_mark_eV": -4.8}, "Al 3p": {"electrons_per_atom": 2.3, "centre_eV": -3.93, "lower_mark_eV": -8.4, "upper_mark_eV": -0.8}}, "states_at_the_fermi_level_per_eV_per_atom": 0.18, "mean_states_per_eV_per_atom_in_ranges_from_the_fermi_level": {"−1.5 to 0 eV": 0.38, "−0.3 to 0 eV": 0.22, "0 to 0.3 eV": 0.15, "0 to 1.5 eV": 0.22}, "shares_at_the_fermi_level_percent": {"Al 3p": 55, "Lu 5d": 14, "Au 5d": 5, "the rest": 26}, "states_at_the_fermi_level_per_eV_per_atom_of_its_element": {"Lu 5d": 0.28, "Lu 4f": 0.001, "Au 5d": 0.035, "Al 3p": 0.16}}, "structure": {"cell": {"a": 8.016, "c": 20.891}, "sites": [["Lu", "6b", 0, 0, 0], ["Au", "18e", 0.3263, 0, 0.25], ["Al", "6a", 0, 0, 0.25], ["Al", "36f", 0.01, 0.2054, 0.1372]], "relaxed_in": "r²SCAN", "starting_structure": "a measured one from the Crystallography Open Database"}, "ground_state": {"method": "r²SCAN", "program": "our DFT code", "energy_above_hull_meV_per_atom": 6, "magnetic_order": "none"}, "notes_on_the_results": {"notes": ["Within 1.5 eV of the Fermi level the density of states, per eV and atom and averaged over about 0.1 eV, is highest (0.48) at −0.70 eV. Within 1.5 eV of the Fermi level it is lowest (0.047) at +0.70 eV."]}, "run_times": {"this_property": ["Our DFT code, r²SCAN single point with density of states (22 atoms, 6×6×6 k-mesh, 10×10×10 k-mesh for the density of states): 47 s on 16 vCPUs (AMD EPYC)."]}}